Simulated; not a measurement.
{"formula": "CaLa2SnO6", "space_group": "R-3", "property": "electric field gradients and quadrupole couplings", "method": {"name": "r²SCAN", "program": "dft", "known_error": "In our tests on 74 crystals, 83 quadrupole couplings of various elements lay typically 10% from the measured ones, and within 25% four times in five, though small ones can be far off."}, "notes": ["The gradients are for atoms at rest. Vzz is the tensor's principal value of largest size. A coupling is the size of eQVzz/h, for the isotope's tabulated quadrupole moment Q (Stone, IAEA, INDC(NDS)-0833, 2021).", "Spin–orbit coupling is left out, which can move the gradients at and beside Sn. In our tests it moved some heavy elements' by next to nothing, and Bi's in Bi₂Se₃ by over half.", "The remaining notes are on the crystal's structure and ground state.", "The gap in r²SCAN is typically 20 to 30% too narrow, by our tests."], "caution": "Some of these results are doubtful; see the notes after them.", "values": {"sites": {"Ca": {"Vzz_1e21_V_per_m2": 2.84, "asymmetry": 0.0, "isotope": "43Ca", "quadrupole_coupling_size_MHz": 2.8, "highest_NQR_line_MHz": 0.6}, "La": {"Vzz_1e21_V_per_m2": 20.3, "asymmetry": 0.0, "Vzz_axis": "along c", "isotope": "139La", "quadrupole_coupling_size_MHz": 101, "highest_NQR_line_MHz": 21.7}, "Sn": {"Vzz_1e21_V_per_m2": -0.98, "asymmetry": 0.0}, "O": {"Vzz_1e21_V_per_m2": 3.76, "asymmetry": 0.87, "isotope": "17O", "quadrupole_coupling_size_MHz": 2.33, "highest_NQR_line_MHz": 0.628}}}, "structure": {"cell": {"a": 5.954, "c": 14.149}, "sites": [["Ca", "3a", 0, 0, 0], ["La", "6c", 0, 0, 0.2634], ["Sn", "3b", 0, 0, 0.5], ["O", "18f", 0.0324, 0.4108, 0.2522]], "relaxed_in": "r²SCAN", "starting_structure": "a calculated one from the Materials Project"}, "ground_state": {"method": "r²SCAN", "program": "dft", "energy_above_hull_meV_per_atom": 32, "magnetic_order": "none"}, "notes_on_the_results": {"notes": ["Where the asymmetry is near 1, Vzz's sign and axis say little.", "The remaining notes are on the crystal's structure and ground state.", "The crystal lies 32 meV per atom above another structure of this formula, one from our own calculations in space group P2_1/c."]}, "run_times": {"this_property": ["r²SCAN single point with electric field gradients (10 atoms, 7×7×7 k-mesh): 7 s on 4 vCPUs (AMD EPYC)."]}}